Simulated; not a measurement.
{"formula": "La2O3", "space_group": "P-3m1", "property": "a dopant's or impurity's charge states, levels and formation energy", "of": {"defect": "interstitial Mn"}, "series": ["Guests between the atoms in La2O3 (P-3m1)", "Mn between the atoms in different crystals"], "results": {"r²SCAN": {"method": {"name": "r²SCAN supercell at one k-point, searched from several starting structures in PBEsol, with more supplied afterwards, corrected for its size, and set against HSE06's band edges, with the energies of the states that are stable or nearly so from a larger supercell of 120 atoms", "program": "VASP 6.6.1 for the supercells and the alignment of the band edges, and our DFT code for the host's permittivities, gap in HSE06 and competing phases, with our own scripts for the search, the relaxations and the size correction", "known_error": "As it's run here, against 10 measured levels of interstitials (all in Si or Ge), this method was 0.08 eV off on average, or 7% of the gap (18% at worst), where guessing mid-gap is 27% off. Any that it didn't find in the gap (2) count as at its edge. That passed our mark. The tests of the method as it's run here weren't blind: the calculation, and our rules for which values count, were refined after results on those cases had been seen, though nothing was fitted to them. Formation energies were checked only for 8 interstitial 3d metals in Si, and were 0.43 eV (16%) from measured ones on average, and mostly too low.", "formation_energies": "They are VASP's, all lowered by 0.05 eV, which is our DFT code's difference from it on single points at a charge of +2, each with its own elements. That is because VASP's PAW files here are lighter. At a charge of +5 the shifted energy still lies about 0.23 eV above our DFT code's."}, "values": {"host_band_gap_in_HSE06_eV": 5.28, "stable_charges": [5, 4, 3, 2, 1, -1, -2, -4, -5], "further_charges_may_be_stable": true, "transition_levels": [{"charges": "+5/+4", "above_valence_band_eV": 0.51, "below_conduction_band_eV": 4.77}, {"charges": "+4/+3", "above_valence_band_eV": 1.45, "below_conduction_band_eV": 3.83}, {"charges": "+3/+2", "above_valence_band_eV": 2.15, "below_conduction_band_eV": 3.13}, {"charges": "+2/+1", "above_valence_band_eV": 3.8, "below_conduction_band_eV": 1.49}, {"charges": "+1/-1", "above_valence_band_eV": 4.28, "below_conduction_band_eV": 1.01}, {"charges": "-1/-2", "above_valence_band_eV": 4.71, "below_conduction_band_eV": 0.57}, {"charges": "-2/-4", "above_valence_band_eV": 4.89, "below_conduction_band_eV": 0.39}, {"charges": "-4/-5", "above_valence_band_eV": 5.0, "below_conduction_band_eV": 0.28}], "formation_energy_with_fermi_level_at_valence_band_top_eV": {"+5": -7.67, "+4": -7.15, "+3": -5.7, "+2": -3.55, "+1": 0.25, "0": 4.67, "-1": 8.8, "-2": 13.51, "-3": 18.44, "-4": 23.29, "-5": 28.29}, "formation_energy_with_fermi_level_in_mid_gap_eV": 1.73, "growth_for_these_energies": {"favours_the_defect": "most", "chemical_potentials_from_elements_at_0_K_eV": {"Mn": 0.0}, "in_equilibrium_with": ["elemental Mn"]}, "unpaired_electrons": {"+5": 4, "+4": 3, "+3": 4, "+2": 5, "+1": 4, "-1": 2, "-2": 1, "-4": null, "-5": null}, "capture_of_a_carrier": {"charge_before": 3, "captures": "electron", "zero_phonon_line_eV": 3.13, "relaxation_energy_eV": 1.74, "mean_phonon_energy_meV": 53, "huang_rhys_factor": 32.7, "classical_barrier_to_nonradiative_capture_eV": 0.28, "emission_peak_if_radiative_eV": 1.4, "emission_width_at_300_K_eV": 0.81}}, "bader_charges": {"method": "Bader's partition of r²SCAN's density in our DFT code, on VASP's structures and spins, in units of e. They are usually much smaller than formal charges.", "by_the_cell's_charge": {"+5": {"guest": 1.92, "nearest_neighbours": [{"element": "O", "count": 6, "mean_charge": -1.24, "in_the_perfect_crystal": -1.37}]}, "+4": {"guest": 1.86, "nearest_neighbours": [{"element": "O", "count": 5, "mean_charge": -1.23, "in_the_perfect_crystal": -1.37}]}, "+3": {"guest": 1.66, "nearest_neighbours": [{"element": "O", "count": 5, "mean_charge": -1.3, "in_the_perfect_crystal": -1.37}]}, "+2": {"guest": 1.36, "nearest_neighbours": [{"element": "O", "count": 4, "mean_charge": -1.36, "in_the_perfect_crystal": -1.37}]}, "+1": {"guest": 0.92, "nearest_neighbours": [{"element": "O", "count": 3, "mean_charge": -1.36, "in_the_perfect_crystal": -1.37}]}, "−1": {"guest": 0.12, "nearest_neighbours": [{"element": "O", "count": 2, "mean_charge": -1.36, "in_the_perfect_crystal": -1.4}]}, "−2": {"guest": -0.06, "nearest_neighbours": [{"element": "O", "count": 2, "mean_charge": -1.37, "in_the_perfect_crystal": -1.4}]}, "−4": {"guest": -0.36, "nearest_neighbours": [{"element": "O", "count": 2, "mean_charge": -1.37, "in_the_perfect_crystal": -1.37}]}, "−5": {"guest": -0.57, "nearest_neighbours": [{"element": "La", "count": 2, "mean_charge": 1.4, "in_the_perfect_crystal": 2.09}, {"element": "O", "count": 2, "mean_charge": -1.37, "in_the_perfect_crystal": -1.37}]}}}, "second_code": {"method": "Our DFT code repeated the stable states in r²SCAN as single points on VASP's structures and spins, with its own PAW files and its own energies of the elements. It then searched each for a lower electronic state, with the spin free and the atoms held. The structures, the band edges, any change in a larger supercell and any hydrogen-like estimate are taken from the first calculation, so those aren't checked.", "levels_above_valence_band": {"(+5/+4)": {"VASP_eV": 0.51, "dft_eV": 0.56, "difference_as_percent_of_the_gap": 0.8}, "(+4/+3)": {"VASP_eV": 1.45, "dft_eV": 1.55, "difference_as_percent_of_the_gap": 1.9}, "(+3/+2)": {"VASP_eV": 2.15, "dft_eV": 2.24, "difference_as_percent_of_the_gap": 1.6}, "(+2/+1)": {"VASP_eV": 3.8, "dft_eV": 3.79, "difference_as_percent_of_the_gap": -0.1}, "(+1/−1)": {"VASP_eV": 4.28, "dft_eV": 4.28, "difference_as_percent_of_the_gap": 0.1}, "(−1/−2)": {"VASP_eV": 4.71, "dft_eV": 4.69, "difference_as_percent_of_the_gap": -0.5}, "(−2/−4)": {"VASP_eV": 4.89, "dft_eV": 4.86, "difference_as_percent_of_the_gap": -0.5}, "(−4/−5)": {"VASP_eV": 5.0, "dft_eV": 4.96, "difference_as_percent_of_the_gap": -0.9}}, "formation_energy_from_the_elements_in_mid_gap": {"VASP_eV": 1.78, "dft_eV": 1.73, "difference_as_percent": -2.9}, "search_by_charge": {"+5": "It found no state more than 0.05 eV lower.", "+4": "It found no state more than 0.05 eV lower.", "+3": "It found no state more than 0.05 eV lower.", "+2": "It found no state more than 0.05 eV lower.", "+1": "It found no state more than 0.05 eV lower.", "−1": "It found no state more than 0.05 eV lower.", "−2": "It found no state more than 0.05 eV lower.", "−4": "It found no state more than 0.05 eV lower.", "−5": "It found no state more than 0.05 eV lower."}}}, "HSE06": {"method": {"name": "HSE06 supercell at one k-point, with the atoms relaxed from where r²SCAN left them after a search in PBEsol, and also from where the other hybrid did, and from the structures that were supplied afterwards, and corrected for its size, with r²SCAN's changes of energy in a larger supercell of 120 atoms", "program": "Our DFT code, after the semilocal runs in VASP 6.6.1, with our own scripts for the search, the relaxations and the size correction", "known_error": "As it's run here, against 9 measured levels of interstitials (all in Si or Ge), this method was 0.13 eV off on average, or 12% of the gap (28% at worst), where guessing mid-gap is 26% off. Any that it didn't find in the gap (2) count as at its edge. That missed our pass mark, since it lacked over a fifth of the levels. It gave no value for 1 more. The tests of the method as it's run here weren't blind: the calculation, and our rules for which values count, were refined after results on those cases had been seen, though nothing was fitted to them."}, "values": {"host_band_gap_eV": 5.23, "stable_charges": [5, 4, 3, 2, 1, -1, -5], "further_charges_may_be_stable": true, "transition_levels": [{"charges": "+5/+4", "above_valence_band_eV": 0.57, "below_conduction_band_eV": 4.66}, {"charges": "+4/+3", "above_valence_band_eV": 1.08, "below_conduction_band_eV": 4.15}, {"charges": "+3/+2", "above_valence_band_eV": 1.9, "below_conduction_band_eV": 3.34}, {"charges": "+2/+1", "above_valence_band_eV": 4.08, "below_conduction_band_eV": 1.16}, {"charges": "+1/-1", "above_valence_band_eV": 4.52, "below_conduction_band_eV": 0.72}, {"charges": "-1/-5", "above_valence_band_eV": 4.83, "below_conduction_band_eV": 0.4}], "capture_of_a_carrier": {"charge_before": 3, "captures": "electron", "zero_phonon_line_eV": 3.34, "relaxation_energy_eV": 1.91, "mean_phonon_energy_meV": 58, "huang_rhys_factor": 33.0, "classical_barrier_to_nonradiative_capture_eV": 0.27, "emission_peak_if_radiative_eV": 1.43, "emission_width_at_300_K_eV": 0.87}}}, "DD-RSH-CAM": {"method": {"name": "DD-RSH-CAM supercell at one k-point, with the atoms relaxed from where r²SCAN left them after a search in PBEsol, and corrected for its size, with r²SCAN's changes of energy in a larger supercell of 120 atoms", "program": "Our DFT code, after the semilocal runs in VASP 6.6.1, with our own scripts for the search, the relaxations and the size correction", "known_error": "As it's run here, against 9 measured levels of interstitials (all in Si or Ge), this method was 0.23 eV off on average, or 20% of the gap (54% at worst), and mostly too high, where guessing mid-gap is 26% off. Any that it didn't find in the gap (2) count as at its edge. That missed our pass mark, since it lacked over a fifth of the levels. It gave no value for 1 more. The tests of the method as it's run here weren't blind: the calculation, and our rules for which values count, were refined after results on those cases had been seen, though nothing was fitted to them."}, "values": {"stable_charges": null, "transition_levels": null}}}, "agreement": "The functionals r²SCAN and HSE06 agree that this defect can turn positive (a donor level) or negative (an acceptor level), but not on its charges: in r²SCAN it is stable at a charge of +5, +4, +3, +2, +1, −1, −2, −4 and −5; in HSE06 at +5, +4, +3, +2, +1, −1 and −5. A level counts here however deep it is, and needn't dope the crystal. Further charges may be stable in each. The defect has no settled list of charges in DD-RSH-CAM. Of the levels that can be compared, (+4/+3) differs most: r²SCAN and HSE06 put it 27% and 21% of the way up their gaps, and differ by 6% of the gap. Levels that aren't settled in DD-RSH-CAM are left out of this comparison, and may differ more. These results aren't independent: they share the structures that were supplied, the hybrids otherwise start from r²SCAN's structures and spins, or from each other's, and try no other charge, and r²SCAN takes HSE06's band edges. At a charge of −5 their spins differ, with a net moment of 2 μB in r²SCAN and 4 μB in HSE06.", "formation_energy_from_the_elements_in_mid_gap": {"about": "The guest comes from its element at 0 K, and any atom that it replaces returns to its own, so no compound limits their chemical potentials. The Fermi level is in the middle of HSE06's gap, and each method has its own lowest charge there. The elements have r²SCAN's structures and magnetic orders in each method, but for weak moments and moves worth under 0.05 eV, and any change that r²SCAN found in a larger supercell is added in each, unless the notes on HSE06 say otherwise. Unless it's noted otherwise, the r²SCAN and rev-vdW-DF2 values are VASP's, shifted by our DFT code's difference from it on single points in r²SCAN. The HSE06 value comes from the same code and supercells as its levels, with no dispersion forces. The rev-vdW-DF2 value comes from single points in VASP on r²SCAN's structures and spins, at each charge within 0.5 eV of the lowest in r²SCAN. HSE06's and rev-vdW-DF2's formation energies haven't been checked against measurements. HSE06's value rests on elemental Mn, and a hybrid is poorly suited to a magnetic metal.", "r²SCAN": {"program": "VASP, shifted towards our DFT code", "charge": 2, "energy_eV": 1.73}, "HSE06": {"program": "our DFT code", "charge": 2, "energy_eV": 1.2, "by_charge_with_fermi_level_at_valence_band_top_eV": {"+5": -7.59, "+4": -7.02, "+3": -5.93, "+2": -4.03, "+1": 0.04, "−1": 9.08, "−5": 28.4}}, "rev-vdW-DF2": {"program": "VASP, shifted towards our DFT code", "charge": 2, "energy_eV": 2.65}, "agreement": {"on_the_sign": "they agree", "spread_eV": 1.45, "spread_as_percent_of_the_mean_size": 78}}, "explaining_quantities": {"about": "These are for the first supercell, and the charges that came out stable, except those whose energy is only an estimate. Each functional relaxes from the last one's structure, and stops once it's predicted to gain under 8 meV more (16 in r²SCAN, after its first step), so distances may be a few hundredths of an Å off its own minimum, or still the last one's. One k-point can split bonds that should be equal, by as much as 6% for a soft centre in a narrow gap, and so a splitting of that size doesn't show a real distortion. A guest's move off its site may be false too. Orbitals are Kohn–Sham ones at the supercell's one k-point, which misses the band edges, and count from that functional's own valence-band top with no correction for the cell's charge, so they aren't transition levels. The nearest atoms needn't all be bonded.", "host_band_edges_on_r²SCAN's_structure_with_the_mean_potentials_aligned": {"r²SCAN": {"valence_band_top_eV": 0.0, "conduction_band_bottom_eV": 4.24}, "HSE06": {"valence_band_top_eV": -0.69, "conduction_band_bottom_eV": 4.59}}, "host_static_permittivity_in_r²SCAN_principal_values": [26.0, 26.0, 26.7], "r²SCAN": {"moments_and_shares": "within VASP's atomic spheres", "by_charge": {"+5": {"nearest_atoms_Å": {"O": [1.93, 1.95, 1.95, 1.95, 1.96, 1.97]}, "largest_move_of_a_host_atom_Å": 0.67, "the_cell's_moment_μB": 4, "moment_on_the_guest_μB": 2.8, "highest_filled_orbital": {"eV": -0.07, "percent_on_the_guest": 0}, "lowest_empty_orbital": {"eV": 0.62, "percent_on_the_guest": 0}}, "+4": {"nearest_atoms_Å": {"O": [1.79, 1.87, 1.9, 1.91, 1.99]}, "largest_move_of_a_host_atom_Å": 0.72, "the_cell's_moment_μB": 3, "moment_on_the_guest_μB": 2.73, "highest_filled_orbital": {"eV": -0.03, "percent_on_the_guest": 7}, "lowest_empty_orbital": {"eV": 1.73, "percent_on_the_guest": 59}}, "+3": {"nearest_atoms_Å": {"O": [1.93, 1.93, 1.95, 2.05, 2.07]}, "largest_move_of_a_host_atom_Å": 0.71, "the_cell's_moment_μB": 4, "moment_on_the_guest_μB": 3.56, "highest_filled_orbital": {"eV": 0.71, "percent_on_the_guest": 50}, "lowest_empty_orbital": {"eV": 2.57, "percent_on_the_guest": 61}}, "+2": {"nearest_atoms_Å": {"O": [2.0, 2.02, 2.07, 2.11]}, "largest_move_of_a_host_atom_Å": 0.67, "the_cell's_moment_μB": 5, "moment_on_the_guest_μB": 4.28, "highest_filled_orbital": {"eV": 1.22, "percent_on_the_guest": 58}, "lowest_empty_orbital": {"eV": 3.8, "percent_on_the_guest": 58}}, "+1": {"nearest_atoms_Å": {"O": [1.95, 1.96, 1.97], "La": [2.6]}, "largest_move_of_a_host_atom_Å": 0.66, "the_cell's_moment_μB": 4, "moment_on_the_guest_μB": 3.53, "highest_filled_orbital": {"eV": 2.7, "percent_on_the_guest": 67}, "lowest_empty_orbital": {"eV": 4.15, "percent_on_the_guest": 32}}, "-1": {"nearest_atoms_Å": {"O": [1.82, 1.89], "La": [2.49, 2.49]}, "largest_move_of_a_host_atom_Å": 0.63, "the_cell's_moment_μB": 2, "moment_on_the_guest_μB": 2.21, "highest_filled_orbital": {"eV": 3.07, "percent_on_the_guest": 63}, "lowest_empty_orbital": {"eV": 4.14, "percent_on_the_guest": 30}}, "-2": {"nearest_atoms_Å": {"O": [1.87, 1.98], "La": [2.35, 2.41]}, "largest_move_of_a_host_atom_Å": 0.74, "the_cell's_moment_μB": 1, "moment_on_the_guest_μB": 1.48, "highest_filled_orbital": {"eV": 3.45, "percent_on_the_guest": 56}, "lowest_empty_orbital": {"eV": 4.3, "percent_on_the_guest": 5}}, "-4": {"is_settled": false, "nearest_atoms_Å": {"O": [1.91, 2.0], "La": [2.38, 2.38]}, "largest_move_of_a_host_atom_Å": 1.12, "the_cell's_moment_μB": 1, "moment_on_the_guest_μB": 1.8, "highest_filled_orbital": {"eV": 3.43, "percent_on_the_guest": 16}, "lowest_empty_orbital": {"eV": 3.95, "percent_on_the_guest": 9}}, "-5": {"is_settled": false, "nearest_atoms_Å": {"O": [2.0, 2.02], "La": [2.32, 2.35]}, "largest_move_of_a_host_atom_Å": 1.07, "the_cell's_moment_μB": 2, "moment_on_the_guest_μB": 1.61, "highest_filled_orbital": {"eV": 3.47, "percent_on_the_guest": 11}, "lowest_empty_orbital": {"eV": 4.4, "percent_on_the_guest": 16}}}}, "HSE06": {"moments_and_shares": "Hirshfeld's and Voronoi's, in our DFT code", "by_charge": {"+5": {"nearest_atoms_Å": {"O": [1.93, 1.93, 1.94, 1.95, 1.96, 1.96]}, "largest_move_of_a_host_atom_Å": 0.69, "the_cell's_moment_μB": 4, "moment_on_the_guest_μB": 2.85, "highest_filled_orbital": {"eV": -0.07, "percent_on_the_guest": 0}, "lowest_empty_orbital": {"eV": 2.04, "percent_on_the_guest": 0}}, "+4": {"nearest_atoms_Å": {"O": [1.77, 1.86, 1.89, 1.89, 1.98]}, "largest_move_of_a_host_atom_Å": 0.75, "the_cell's_moment_μB": 3, "moment_on_the_guest_μB": 2.77, "highest_filled_orbital": {"eV": -0.05, "percent_on_the_guest": 0}, "lowest_empty_orbital": {"eV": 2.89, "percent_on_the_guest": 50}}, "+3": {"nearest_atoms_Å": {"O": [1.93, 1.93, 1.94, 2.06, 2.07]}, "largest_move_of_a_host_atom_Å": 0.72, "the_cell's_moment_μB": 4, "moment_on_the_guest_μB": 3.58, "highest_filled_orbital": {"eV": 0.35, "percent_on_the_guest": 28}, "lowest_empty_orbital": {"eV": 3.9, "percent_on_the_guest": 54}}, "+2": {"nearest_atoms_Å": {"O": [2.01, 2.02, 2.09, 2.13]}, "largest_move_of_a_host_atom_Å": 0.67, "the_cell's_moment_μB": 5, "moment_on_the_guest_μB": 4.36, "highest_filled_orbital": {"eV": 0.86, "percent_on_the_guest": 42}, "lowest_empty_orbital": {"eV": 5.08, "percent_on_the_guest": 23}}, "+1": {"nearest_atoms_Å": {"O": [1.97, 1.98, 1.99], "La": [2.64]}, "largest_move_of_a_host_atom_Å": 0.67, "the_cell's_moment_μB": 4, "moment_on_the_guest_μB": 3.61, "highest_filled_orbital": {"eV": 3.14, "percent_on_the_guest": 63}, "lowest_empty_orbital": {"eV": 5.24, "percent_on_the_guest": 13}}, "-1": {"nearest_atoms_Å": {"O": [1.82, 1.9], "La": [2.5, 2.5]}, "largest_move_of_a_host_atom_Å": 0.65, "the_cell's_moment_μB": 2, "moment_on_the_guest_μB": 2.42, "highest_filled_orbital": {"eV": 3.67, "percent_on_the_guest": 47}, "lowest_empty_orbital": {"eV": 5.27, "percent_on_the_guest": 9}}, "-5": {"nearest_atoms_Å": {"O": [2.04], "La": [2.53, 2.6, 2.84]}, "largest_move_of_a_host_atom_Å": 1.35, "the_cell's_moment_μB": 4, "moment_on_the_guest_μB": 3.67, "highest_filled_orbital": {"eV": 4.03, "percent_on_the_guest": 19}, "lowest_empty_orbital": {"eV": 5.21, "percent_on_the_guest": 11}}}}}, "structure": {"host": {"relaxed_in": "r²SCAN", "relaxed_by": "our DFT code", "cell": {"a": 3.935, "c": 6.127}, "sites": [["La", "2d", "1/3", "2/3", 0.2462], ["O", "1a", 0, 0, 0], ["O", "2d", "1/3", "2/3", 0.6461]], "starting_structure": "a calculated one from the Materials Project"}, "defect_in_r²SCAN": {"supercell_vectors_Å": [[7.871, 0.0, -6.127], [-3.935, 6.816, -6.127], [3.935, 6.816, 6.127]], "the_16_nearest_atoms_from_the_guest_by_charge_Å": {"+5": [["O", 1.43, -0.84, 1.0], ["O", 1.46, 0.84, -0.98], ["O", 0.02, 1.67, 1.01], ["O", -0.01, -1.69, -0.98], ["O", -1.47, -0.83, 0.99], ["O", -1.49, 0.88, -0.96], ["La", -2.17, 1.28, 1.8], ["La", -0.04, -2.47, 1.86], ["La", 2.17, 1.23, 1.85], ["La", -2.03, -1.13, -2.13], ["La", 0.0, 2.33, -2.14], ["La", 1.99, -1.16, -2.17], ["O", -0.02, 0.01, 3.24], ["O", -0.03, 0.02, -3.56], ["O", 3.75, -2.18, -1.05], ["O", -0.01, 4.36, -1.02]], "+4": [["O", -1.23, -0.73, 1.08], ["O", 0.09, -1.52, -1.09], ["O", 1.59, -0.71, 0.75], ["O", -1.36, 0.9, -0.99], ["O", 0.19, 1.83, 0.77], ["O", 2.22, 1.31, -1.03], ["La", -1.77, 1.44, 2.08], ["La", 0.37, -2.23, 2.14], ["La", 0.35, 2.5, -1.84], ["La", -1.86, -1.01, -2.3], ["La", 2.4, -0.92, -1.83], ["La", 2.37, 1.36, 1.67], ["O", 0.43, 0.26, 3.41], ["O", 0.39, 0.33, -3.43], ["O", -3.5, -1.96, -0.99], ["La", -3.45, -1.96, 1.39]], "+3": [["O", 0.07, -1.6, -1.08], ["O", -1.44, 0.91, -0.91], ["O", 1.67, -0.71, 0.72], ["O", -1.37, -0.82, 1.29], ["O", 0.23, 1.92, 0.74], ["O", 2.33, 1.4, -1.03], ["La", -1.79, 1.4, 1.97], ["La", 0.36, -2.2, 2.09], ["La", 0.36, 2.47, -1.78], ["La", 2.37, -0.88, -1.77], ["La", -1.87, -1.0, -2.25], ["La", 2.4, 1.38, 1.63], ["O", 0.39, 0.35, -3.34], ["O", 0.5, 0.29, 3.38], ["O", -3.51, -1.97, -0.97], ["La", -3.47, -1.97, 1.43]], "+2": [["O", 0.14, 1.54, 1.26], ["O", -1.38, 0.6, -1.34], ["O", -1.41, -1.28, 0.8], ["O", 1.86, 0.63, -0.77], ["O", 2.25, -1.58, 0.89], ["La", 0.36, 1.98, -2.15], ["La", -1.85, 0.68, 2.21], ["O", 0.31, -2.81, -0.9], ["La", -1.7, -1.79, -1.73], ["La", 2.34, 0.63, 1.8], ["La", 2.28, -1.67, -1.6], ["La", 0.33, -2.82, 1.61], ["O", 0.5, -0.69, -3.24], ["O", 0.38, -0.68, 3.29], ["O", -3.49, 1.63, 0.9], ["O", 0.35, 3.92, -0.91]], "+1": [["O", 0.67, -1.7, -0.69], ["O", -1.18, 1.41, -0.69], ["O", -1.06, -0.62, 1.54], ["La", -1.39, -0.8, -2.06], ["La", 0.89, -1.99, 1.92], ["La", -1.29, 1.76, 1.93], ["O", 0.68, 2.72, 0.99], ["O", 2.75, -0.76, 1.06], ["O", 2.68, 1.57, -0.76], ["La", 0.74, 2.74, -1.48], ["La", 2.77, -0.7, -1.46], ["O", 0.81, 0.48, -3.07], ["La", 2.68, 1.56, 1.68], ["O", 0.95, 0.6, 3.38], ["O", -3.06, -1.75, -0.77], ["La", -3.11, -1.78, 1.65]], "-1": [["O", 1.32, -0.73, -1.02], ["O", -1.17, 0.67, 1.33], ["La", -1.25, -1.96, 0.88], ["La", 1.06, 2.07, 0.88], ["La", -1.16, 0.7, -2.3], ["La", 2.75, -1.57, 0.82], ["O", 2.9, 0.73, 1.46], ["O", 0.86, -2.89, 1.46], ["O", -1.23, 3.17, -0.8], ["O", -3.37, -0.57, -0.81], ["O", -1.13, -1.6, -2.95], ["O", 0.84, 1.82, -2.97], ["La", -3.14, 1.79, 0.7], ["La", 0.86, -2.75, -2.31], ["La", 2.83, 0.64, -2.34], ["O", -1.21, -1.67, 3.26]], "-2": [["O", 1.38, 0.74, 1.02], ["O", -1.2, -0.76, -1.37], ["La", -1.29, 1.76, -0.87], ["La", 0.97, -2.03, -0.87], ["La", -1.22, -0.74, 2.26], ["La", 2.71, 1.56, -0.83], ["O", 0.79, 2.82, -1.48], ["O", 2.9, -0.73, -1.48], ["O", -3.38, 0.44, 0.78], ["O", -1.21, 1.55, 2.96], ["O", 0.78, -1.86, 2.93], ["O", -1.26, -3.24, 0.8], ["La", 0.8, 2.66, 2.28], ["La", 2.76, -0.71, 2.27], ["La", -3.14, -1.9, -0.74], ["O", 0.82, -1.93, -3.31]], "-4, not settled": [["O", 0.01, -1.23, 1.47], ["O", 0.0, 0.89, -1.79], ["La", 0.06, -1.53, -1.82], ["La", -0.06, 1.24, 2.03], ["La", -1.95, 2.04, -1.1], ["La", 1.84, 2.18, -1.08], ["O", 1.98, -2.56, -0.65], ["O", -1.9, -2.59, -0.81], ["O", 2.09, 2.3, 1.39], ["O", -2.21, 2.24, 1.34], ["La", -1.94, -2.44, 1.68], ["La", 2.04, -2.33, 1.76], ["O", 2.27, -0.43, -2.99], ["O", -2.35, -0.23, -2.95], ["O", 2.19, -0.15, 3.36], ["O", -2.2, -0.17, 3.39]], "-5, not settled": [["O", 1.04, 0.65, 1.58], ["O", -0.79, -0.47, -1.8], ["La", -1.06, -0.68, 1.95], ["La", 1.25, 0.81, -1.81], ["La", -2.81, 0.5, -1.12], ["La", -0.78, -2.74, -1.18], ["O", 1.21, 3.05, -0.73], ["O", 3.23, -0.37, -0.92], ["La", 3.03, -0.47, 1.54], ["O", -3.1, 0.63, 1.34], ["O", -0.89, -3.09, 1.22], ["La", 0.91, 2.94, 1.66], ["O", 1.34, -1.95, -3.0], ["O", -0.82, 2.15, -3.05], ["O", 1.22, -1.85, 3.31], ["O", -1.03, 2.04, 3.28]]}}}, "notes": {"on all the methods": ["Charges from +5 to −5 were calculated, in a supercell of 60 atoms whose images lie 10.0 Å apart. There, at one mean-value k-point, away from Γ, VASP relaxed 241 defect structures with PBEsol, and then, with r²SCAN, the best at each charge that the defect held. A relaxation stops, often at its first step in the second functional, once it is predicted to gain under 4 meV more in the first or 8 meV in the second (16 after its first step), and that gain is counted. One that runs out of steps may have up to 50 meV left. The size correction (after Kumagai and Oba) uses a static permittivity of 26 to 27 by axis. Of the structures in PBEsol, 132 began from random places, at charges of +5, +4, +3, +2, +1, 0, −1, −2, −3, −4 and −5, and 24 of these came to no usable end. Where PBEsol left other forms near the best there, the lowest few were relaxed in r²SCAN too. Last, 13 in PBEsol began from the best structure of a nearby charge. That stage, with its finds carried to nearby charges, lowered the first supercell's own state by 0.13 eV at +2, 0.05 eV at +1, 0.57 eV at −1, 0.59 eV at −2, 0.47 eV at −3, 0.43 eV at −4 and 0.77 eV at −5. Since the first supercell's size can decide between close structures, one more of them, at a charge of +2, was relaxed in r²SCAN in a larger one too. No clearly lower state came of that. After all that, two more structures were supplied, since other runs of ours suggested a lower state or a further stable charge. At −3 there was one from an earlier pass of this study, which only a hybrid had reached. At −3 there was one that we had reached by relaxations, at this charge or others, in a further search of spins on some of the structures that this study had found in PBEsol. Each was relaxed in r²SCAN in the first supercell and, if it was sound there, in the larger one, which decides. That lowered r²SCAN's own state by 0.37 eV at −3. Each form that we had reached so was also tried in PBEsol at any nearby charge where it seemed promising, and only the best were supplied.", "But for what was supplied, only its likeliest places and some random ones were calculated, so a lower one may have been missed.", "A guest that takes a host atom's site, and leaves that atom between the others, can count as this defect too, but the search often misses such forms. The values aren't compared with those of the two as separate defects, which may cost less.", "Every value leaves out spin–orbit coupling, which in r²SCAN hardly changes the host's gap.", "The host was relaxed with its symmetry kept. On a coarser k-mesh that both codes took, VASP's gap with the supercell's PAW files differs from our DFT code's in HSE06 by +0.012 eV (+0.2%), and in DD-RSH-CAM by +0.013 eV (+0.2%).", "DD-RSH-CAM's share of exact exchange comes from the electronic permittivity in r²SCAN, and wasn't made self-consistent. Fitted to the screening in the random-phase approximation on r²SCAN's bands, its inverse range is 1.44 Å⁻¹.", "The search can still miss a lower structure. In 91 settled defects of a random sample, twelve further random starting structures at each charge that they held lowered the least energy at some Fermi level by over 0.1 eV in 11, in r²SCAN's first supercell. The median of those falls was 0.4 eV (17% of the gap), and the largest 1.9 eV. Counting unstable charges too, 27 of 424 states fell by over 0.1 eV. This record's values include no such further random structures.", "At a charge of +2, +1, −3 and −4, the search's last stage replaced its earlier state, for a gain of under 0.5 eV. That earlier state could still be the lower in a larger supercell or a hybrid.", "To scale any error here, 0.1 eV is 1.9% of this crystal's gap in HSE06. The tests and other runs of ours that the methods' notes cite mostly used earlier builds of the programs."], "on r²SCAN": ["Aligned by the mean electrostatic potential, HSE06's valence-band top lies 0.69 eV below r²SCAN's, and its conduction-band bottom 0.35 eV above r²SCAN's, whose gap is 4.24 eV with the supercell's settings. Unless it is said below, a deep level stays put while those edges move, so its depth changes by that edge's shift.", "With r²SCAN, VASP also relaxed the states that are stable or nearly so in a larger supercell, of 120 atoms whose images lie 13.6 Å apart, and corrected them likewise. That changed their energies by −0.32 eV at +5, 0.00 eV at +4, −0.01 eV at +3, +0.06 eV at +2, +0.02 eV at +1, +0.05 eV at 0, −0.09 eV at −1, −0.08 eV at −2, +0.03 eV at −3, +0.05 eV at −4 and +0.18 eV at −5. The results include those changes, while the structures and the relaxation that follows a capture are the first cell's. Any other charge takes the change of the nearest one that was repeated. Counting from the valence-band top, the first cell alone gave (+5/+4) at 0.20 eV; (+4/+3) at 1.45 eV; (+3/+2) at 2.08 eV; (+2/+1) at 3.84 eV; (+1/−1) at 4.33 eV; (−1/−2) at 4.70 eV; (−2/−3) at 4.82 eV; (−3/−4) at 4.83 eV; (−4/−5) at 4.87 eV. A still larger cell might move (+5/+4) and (−4/−5) by up to as much again, either way. For the charge +5 the larger cell seems to have fallen into a lower form. Relaxed again in r²SCAN from DD-RSH-CAM's structure, the first cell reaches a like one, 0.15 eV below its earlier state. So at that charge r²SCAN's structure, orbitals and any capture are that form's, as are any single points on it, while its energy is still the larger cell's.", "The level (+1/−1) takes more than one electron at once (negative U), and there the charge 0 lies 0.15 eV higher. The level (−2/−4) takes more than one electron at once, but there the charge −3 lies 0.04 eV higher, so near that a negative U isn't shown.", "At a charge of +3, with four unpaired electrons and 94% of the atoms' spin on one Mn, it has 5 O at 1.93 to 2.07 Å, and 2 La atoms have moved 0.6 to 0.7 Å away from it. At a charge of +2, with five unpaired electrons and 92% of the atoms' spin on one Mn, it has 4 O at 2.00 to 2.11 Å. At a charge of +4, with three unpaired electrons and 94% of the atoms' spin on one Mn, it has 5 O at 1.79 to 1.99 Å, and 4 O atoms have moved 0.6 to 0.7 Å towards it. At a charge of +1, with four unpaired electrons and 91% of the atoms' spin on one Mn, it has 3 O at 1.96 Å. At a charge of +5, with four unpaired electrons and 75% of the atoms' spin on one Mn, it has 6 O at 1.93 to 1.97 Å.", "At a charge of +3 the defect can capture an electron from the conduction-band bottom, which frees 3.13 eV. The atoms then move, by 6.3 amu^½ Å in mass-weighted distance, and give 1.74 eV to phonons, so the emission peaks at 1.40 eV. Of that relaxation, 0.33 eV is the correction for the cell's size, mostly for the ions' polarisation beyond it. The motion and its forces are only those within the cell. By the forces that set off that motion, the phonons' mean energy is 53 meV, and so the Huang–Rhys factor is 33. That makes the band 0.71 eV wide at half its height in the cold, and 0.81 eV at 300 K. The two states' parabolas cross 0.28 eV up, which is the classical barrier to capture without light. Any error in HSE06's gap passes into these energies. Stiff modes rule the phonons' mean energy, so the Huang–Rhys factor is a lower bound. This isn't the light of a transition within Mn's own d or f shells, which wasn't calculated. In our tests of an earlier version of this method in GaN, emission peaks were 0.15 to 0.9 eV too low, or 4 to 26% of its gap.", "Where Mn has a partly filled d or f shell, its levels are less sure, since r²SCAN misplaces such a shell. The spin isn't settled, since in the first supercell, with three unpaired electrons the charge of −4 lies only about 0.08 eV higher than with one; and with four unpaired electrons the charge of −5 lies only about 0.07 eV higher than with two. Much of the conduction-band bottom lies on La, whose 4f levels r²SCAN misplaces, so the defect's levels are less sure than usual. That near the conduction-band bottom, and at so high a charge, (−4/−5) may not lie in the gap at all, given the error of the correction for the cell's size. At a charge of +5 the correction for the cell's size is 2.4 eV. It takes the charge as a point, and hasn't been tested here at so high a charge, so what rests on that state is less sure than usual. The study stops at a charge of −5, though the defect may have room for more electrons. So a level may be missing, and the formation energy too high where the Fermi level is high.", "With the Fermi level less than 1.90 eV above the valence-band top its energy is below zero, so it would form until it had pushed the Fermi level back.", "The size correction reaches 2.4 eV in the first supercell, so the energy at a charge of +5 and +4 is less sure. The level (+5/+4) lies inside r²SCAN's own valence band, and would leave the gap if it moved with that edge to HSE06's. The level (−4/−5) lies inside r²SCAN's own conduction band, and would leave the gap if it moved with that edge to HSE06's. By this method, the last hole at a charge of +5 is bound hardly more deeply, if at all, than one that traps itself in the perfect crystal, which gains 0.55 eV with its self-interaction avoided. So it may belong or pass to the host, and that charge may not be stable. Its structure at a charge of −1, −2, −4 and −5 isn't described here, and may differ by bonds that are broken or made. HSE06 often makes so wide a gap too narrow, by a few tenths of an eV or, in the widest, by over 2 eV, so levels may lie further from one edge or both than is given, and one just inside the true gap may be missed. The edges' error also passes into the formation energies of charged states, and of those with a shallow or localised carrier.", "The chemical potentials rest on energies at 0 K in r²SCAN, by our DFT code, of the elements, the host and any competing phases, each relaxed within its symmetry and searched for lower magnetic states in small cells. Those phases were picked from lists of known and predicted crystals by earlier calculations and learned potentials' estimates, so one may have been missed. Unmeasured cells that seem to be only the host with a little of the guest weren't counted.", "Only the nearest neighbours are listed, so longer bonds may be left out."], "on HSE06": ["Our DFT code then relaxed the perfect cell and 23 of the defect's structures in HSE06, on the same lattice. The perfect cell's atoms moved by up to 0.01 Å, which gained 0.02 eV, and the defect's structures were given the same moves beforehand. The valence-band top and the gap of 5.23 eV are HSE06's by our DFT code for the crystal's own cell, whose atoms were relaxed likewise, but on a k-mesh and with its symmetry kept. That narrowed the gap by 0.05 eV.", "At each structure's end our DFT code searched for a lower electronic state, with the net spin free. The atoms were held in that search, so it can miss a state that is lower only once they have moved. At a charge of −3 the state that counts is that search's, with two unpaired electrons, and lies 0.19 eV below the state with four unpaired electrons from which the search began, which is part of its gain on relaxing.", "At a charge of +5 the defect was also relaxed from the structure and spin that it has in DD-RSH-CAM, which gave no clearly lower state that it holds tightly. At a charge of −5 the defect was also relaxed from the structure and spin that it has in DD-RSH-CAM, which gave the state that counts, whose gain on relaxing is from there. At a charge of 0 the defect was also relaxed from the structure and spin that it has in DD-RSH-CAM, which gave no clearly lower state that it holds tightly. At a charge of +1 the defect was also relaxed from the structure and spin that it has in DD-RSH-CAM, which gave no clearly lower state that it holds tightly. At a charge of −3 the defect was also relaxed from the structure and spin that it has in DD-RSH-CAM, which gave a lower state than it had until then. Last, this hybrid relaxed the defect straight from each supplied structure. At −3 that gave no clearly lower state that is counted.", "With r²SCAN, VASP also relaxed the states that are stable or nearly so in a larger supercell, of 120 atoms whose images lie 13.6 Å apart, and corrected them likewise. That changed their energies by −0.32 eV at +5, 0.00 eV at +4, −0.01 eV at +3, +0.06 eV at +2, +0.02 eV at +1, +0.05 eV at 0, −0.09 eV at −1, −0.08 eV at −2, +0.03 eV at −3, +0.05 eV at −4 and +0.18 eV at −5. HSE06 wasn't run in that cell, and its energies at those charges are given the same changes. A still larger cell might move a level by up to as much again, either way. Any other charge takes the change of the nearest one that was repeated.", "As the Fermi level rises through the gap, the defect's charge goes from +5 to +4, then +3, then +2, then +1, then −1, then −5. (+5/+4) lies 0.57 eV above the valence-band top and 4.66 eV below the conduction-band bottom. (+4/+3) lies 1.08 eV above the valence-band top and 4.15 eV below the conduction-band bottom. (+3/+2) lies 1.90 eV above the valence-band top and 3.34 eV below the conduction-band bottom. (+2/+1) lies 4.08 eV above the valence-band top and 1.16 eV below the conduction-band bottom. (+1/−1) lies 4.52 eV above the valence-band top and 0.72 eV below the conduction-band bottom. It takes more than one electron at once (negative U), and there the charge 0 lies 0.23 eV higher. (−1/−5) lies 4.83 eV above the valence-band top and 0.40 eV below the conduction-band bottom. It takes more than one electron at once (negative U), and there the charge −2 lies 0.24 eV higher, −3 lies 0.02 eV higher and −4 lies 0.19 eV higher.", "Counting from the valence-band top, the study from r²SCAN's energies, in HSE06's gap of 5.28 eV on r²SCAN's structure, has (+5/+4) at 0.51 eV; (+4/+3) at 1.45 eV; (+3/+2) at 2.15 eV; (+2/+1) at 3.80 eV; (+1/−1) at 4.28 eV; (−1/−2) at 4.71 eV; (−2/−4) at 4.89 eV; (−4/−5) at 5.01 eV.", "At a charge of +3, with four unpaired electrons and 89% of the atoms' spin on one Mn, it has 5 O at 1.93 to 2.07 Å, and 2 La atoms have moved 0.6 to 0.7 Å away from it. At a charge of +4, with three unpaired electrons and 91% of the atoms' spin on one Mn, it has 5 O at 1.77 to 1.98 Å, and 4 O atoms have moved 0.6 to 0.7 Å towards it. At a charge of +2, with five unpaired electrons and 87% of the atoms' spin on one Mn, it has 4 O at 2.01 to 2.13 Å. At a charge of +5, with four unpaired electrons and 71% of the atoms' spin on one Mn, it has 6 O at 1.93 to 1.96 Å. At a charge of +1, with four unpaired electrons and 87% of the atoms' spin on one Mn, it has 3 O at 1.98 Å.", "The defect's own relaxation in HSE06 gained 0.53 eV at +5, 0.02 eV at +4, 0.02 eV at +3, 0.02 eV at +2, 0.02 eV at +1, 0.02 eV at 0, 0.04 eV at −1, 0.06 eV at −2, 0.27 eV at −3, 0.04 eV at −4 and 0.29 eV at −5.", "At a charge of +3 the defect can capture an electron from the conduction-band bottom, which frees 3.34 eV. The atoms then move, by 6.2 amu^½ Å in mass-weighted distance, and give 1.91 eV to phonons, so the emission peaks at 1.43 eV. Of that relaxation, 0.33 eV is the correction for the cell's size, mostly for the ions' polarisation beyond it. The motion and its forces are only those within the cell. By the forces that set off that motion, the phonons' mean energy is 58 meV, and so the Huang–Rhys factor is 33. That makes the band 0.78 eV wide at half its height in the cold, and 0.87 eV at 300 K. The two states' parabolas cross 0.27 eV up, which is the classical barrier to capture without light. Any error in HSE06's gap passes into these energies. Stiff modes rule the phonons' mean energy, so the Huang–Rhys factor is a lower bound. This isn't the light of a transition within Mn's own d or f shells, which wasn't calculated. This hybrid's light, as it's calculated here, wasn't checked against measurement.", "Where Mn has a partly filled d or f shell, its levels are less sure, since its starting structures and spins come mostly from semilocal functionals, and a hybrid too can misplace such a shell. Much of the conduction-band bottom lies on La, whose 4f levels r²SCAN misplaces, so the defect's levels are less sure than usual. At a charge of +5 the correction for the cell's size is 1.7 eV. It takes the charge as a point, and hasn't been tested here at so high a charge, so what rests on that state is less sure than usual. The study stops at a charge of −5, though the defect may have room for more electrons. So a level may be missing where the Fermi level is high.", "In the study in r²SCAN, the last hole at a charge of +5 is bound hardly more deeply, if at all, than one that traps itself in the perfect crystal, which gains 0.55 eV with its self-interaction avoided. So it may belong or pass to the host, and that charge may not be stable. HSE06 often makes so wide a gap too narrow, by a few tenths of an eV or, in the widest, by over 2 eV, so levels may lie further from one edge or both than is given, and one just inside the true gap may be missed.", "The search can miss holes that are trapped on separate anions, and the hybrid was given a further start for them only where its notes say so, on one choice of atoms. So a state with several holes may lie lower than any here, by some tenths of an eV or more, which would move or add levels on the valence band's side.", "Only the nearest neighbours are listed, so longer bonds may be left out."], "on DD-RSH-CAM": ["Our DFT code then relaxed the perfect cell and 16 of the defect's structures in DD-RSH-CAM, on the same lattice. The perfect cell's atoms moved by up to 0.01 Å, which gained 0.05 eV, and the defect's structures were given the same moves beforehand. The valence-band top and the gap of 6.23 eV are DD-RSH-CAM's by our DFT code for the crystal's own cell, whose atoms were relaxed likewise, but on a k-mesh and with its symmetry kept. That narrowed the gap by 0.07 eV. DD-RSH-CAM's share of exact exchange falls from 100% at short range to 22% at long range, which is the inverse of the crystal's electronic permittivity, and is half way between at 0.3 Å.", "At each structure's end our DFT code searched for a lower electronic state, with the net spin free. The atoms were held in that search, so it can miss a state that is lower only once they have moved. At a charge of −2 the state that counts is that search's, with three unpaired electrons, and lies 0.06 eV below the state with one unpaired electron from which the search began, which is part of its gain on relaxing. At a charge of −5 the state that counts is that search's, with four unpaired electrons, and lies 2.86 eV below the state with no net spin from which the search began, which is part of its gain on relaxing.", "This hybrid was run on no supplied structure.", "With r²SCAN, VASP also relaxed the states that are stable or nearly so in a larger supercell, of 120 atoms whose images lie 13.6 Å apart, and corrected them likewise. That changed their energies by −0.32 eV at +5, 0.00 eV at +4, −0.01 eV at +3, +0.06 eV at +2, +0.02 eV at +1, +0.05 eV at 0, −0.09 eV at −1, −0.08 eV at −2, +0.03 eV at −3, +0.05 eV at −4 and +0.18 eV at −5. DD-RSH-CAM wasn't run in that cell, and its energies at those charges are given the same changes. A still larger cell might move a level by up to as much again, either way. Any other charge takes the change of the nearest one that was repeated. An exception is a charge of +5, where DD-RSH-CAM's energy is changed by −0.17 eV instead. There the larger cell seems to have fallen into a lower form that DD-RSH-CAM's cell already has, and whose gain would otherwise count twice. Relaxed in r²SCAN from DD-RSH-CAM's structure, and corrected likewise, the first cell too ends below its earlier energy, by at least the part that is left out. But the hybrid's state takes +0.09 eV at −3 instead, which is r²SCAN's change for another of its structures or spins.", "Its levels in DD-RSH-CAM aren't settled, since not every run finished soundly.", "Counting from the valence-band top, the study from r²SCAN's energies, in HSE06's gap of 5.3 eV, has (+5/+4) at 0.51 eV; (+4/+3) at 1.45 eV; (+3/+2) at 2.15 eV; (+2/+1) at 3.80 eV; (+1/−1) at 4.28 eV; (−1/−2) at 4.71 eV; (−2/−4) at 4.89 eV; (−4/−5) at 5.01 eV. That puts (+5/+4) 4.77 eV, (+4/+3) 3.84 eV, (+3/+2) 3.13 eV, (+2/+1) 1.49 eV, (+1/−1) 1.01 eV, (−1/−2) 0.57 eV, (−2/−4) 0.39 eV and (−4/−5) 0.28 eV below HSE06's conduction-band bottom.", "These further numbers aren't settled. States at a charge of −4 and −5 aren't counted, since another spin lies well below it, for which there is no sound result. Another state at a charge of −5 isn't counted, since in the hybrid even the atoms far from the defect moved a long way. Another state at a charge of −4 isn't counted, since our DFT code's search led to an electronic state 0.21 eV lower, for which there is no sound result. If they are counted, then by DD-RSH-CAM's own states, at +5, +4, +3, +2, +1, 0, −1, −2, −3, −4 and −5, (+5/+3) lies 1.29 eV above the valence-band top, (+3/+2) lies 2.17 eV above the valence-band top, (+2/−3) lies 1.01 eV below the conduction-band bottom, (−3/−5) lies 0.38 eV below the conduction-band bottom, the uncounted state at a charge of −4 misses being stable by 1.29 eV, the uncounted state at a charge of −5 misses being stable by 1.42 eV, the uncounted state at a charge of −5 misses being stable by 0.49 eV and the uncounted state at a charge of −4 misses being stable by 0.73 eV."]}, "run_times": ["HSE06 single point, with a search for lower states, in our DFT code, 2 runs (60 to 61 atoms): 380 to 398 s each on 8 vCPUs (AMD EPYC, Intel Xeon).", "HSE06 relaxation, with a search for lower states, in our DFT code, 26 runs (60 to 61 atoms): 244 to 6,708 s each on 8 vCPUs (AMD EPYC, Intel Xeon).", "HSE06 band edges of the host in our DFT code (5 atoms): 12 s on 16 vCPUs (AMD EPYC).", "HSE06 relaxation of the host's own cell in our DFT code (5 atoms): 23 s on 8 vCPUs (AMD EPYC).", "HSE06 band edges of the host in our DFT code (5 atoms): 26 s on 8 vCPUs (AMD EPYC).", "DD-RSH-CAM single point, with a search for lower states, in our DFT code (60 atoms): 880 s on 8 vCPUs (Intel Xeon).", "DD-RSH-CAM relaxation, with a search for lower states, in our DFT code, 18 runs (60 to 61 atoms): 547 to 26,508 s each on 8 vCPUs (AMD EPYC, Intel Xeon).", "DD-RSH-CAM band edges of the host in our DFT code (5 atoms): 14 s on 16 vCPUs (AMD EPYC).", "DD-RSH-CAM relaxation of the host's own cell in our DFT code (5 atoms): 40 s on 8 vCPUs (Intel Xeon).", "DD-RSH-CAM band edges of the host in our DFT code (5 atoms): 98 s on 8 vCPUs (Intel Xeon).", "HSE06 relaxation, with a search for lower states, in our DFT code (61 atoms): 50 s on one H100.", "HSE06 single point of a reference in our DFT code (29 atoms): 1,838 s on 8 vCPUs (AMD EPYC).", "r²SCAN single point, with a search for lower states, in our DFT code, 10 runs (60 to 61 atoms): 62 to 470 s each on 8 vCPUs (AMD EPYC, Intel Xeon).", "r²SCAN single point of a reference in our DFT code (29 atoms): 104 s on 8 vCPUs (AMD EPYC)."]}